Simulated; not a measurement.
{"formula": "TiW", "space_group": "Pmma", "property": "a calculation that gave no result", "of": {"calculation": "a calculation of field gradients", "settings": {"element": "Ti", "spin_orbit": false}}, "method": {"name": "a calculation of field gradients, for the crystal as relaxed in r²SCAN", "program": "dft"}, "notes": ["The remaining notes are on the crystal's structure and ground state.", "r²SCAN can give a metal moments that are too large, or that the real one lacks, and can choose the wrong order."], "caution": "The crystal's structure or ground state is in some doubt; see the notes after the results.", "structure": {"cell": {"a": 4.521, "b": 4.494, "c": 9.597}, "sites": [["Ti", "2e", 0.25, 0, 0.0858], ["Ti", "2e", 0.25, 0, 0.4007], ["Ti", "2f", 0.25, 0.5, 0.5932], ["W", "2e", 0.25, 0, 0.7584], ["W", "2f", 0.25, 0.5, 0.2453], ["W", "2f", 0.25, 0.5, 0.9127]], "relaxed_in": "r²SCAN", "starting_structure": "a calculated one from the Open Quantum Materials Database"}, "ground_state": {"method": "r²SCAN", "program": "dft", "energy_above_hull_meV_per_atom": 69, "magnetic_order": "antiferromagnetic", "kind_of_order_is_decided_in_this_method": false}, "notes_on_the_results": {"notes": ["The electrons settled in another state when they were calculated again.", "The remaining notes are on the crystal's structure and ground state.", "Another structure of this formula, one from OQMD in space group Cmmm, lies 24 meV per atom below the crystal.", "The magnetic order is undecided, since the lowest states are too close to rank with confidence."]}, "run_times": {"this_calculation": ["r²SCAN single point with electric field gradients, 2 runs (24 atoms, 504 k-points, spin-polarised): 3.6 to 7.3 min each on 16 vCPUs (AMD EPYC)."]}}